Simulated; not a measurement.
{"formula": "Ba3InO", "space_group": "Pm-3m", "property": "phonon-limited electrical resistivity", "method": {"name": "An attempt at harmonic phonons and their coupling to each spin's electrons by linear response in PBEsol, without spin–orbit coupling", "program": "dft", "known_error": "It leaves out magnons and disorder of the spins, and in our tests it gave 0.24 to 0.79 times the measured resistivities of seven magnets that are ordered at 300 K, and Fe's current a polarisation of 21%, against 77% measured in a film (arXiv:2412.20531)."}, "notes": ["It's in PBEsol since we don't run r²SCAN's linear response on magnets."], "caution": "The crystal's structure or ground state is in some doubt; see the notes after the results.", "structure": {"cell": {"a": 5.475}, "sites": [["Ba", "3c", 0, 0.5, 0.5], ["In", "1a", 0, 0, 0], ["O", "1b", 0.5, 0.5, 0.5]], "relaxed_in": "r²SCAN+rVV10", "starting_structure": "a calculated one, made by putting other elements into a structure from the Materials Project or the Crystallography Open Database and relaxing it with the learned potential PET-OMat"}, "values": {"resistivity_300K_microohm_cm": null}, "ground_state": {"method": "r²SCAN+rVV10", "program": "dft", "energy_above_hull_meV_per_atom": 0, "magnetic_order": "ferromagnetic"}, "notes_on_the_results": {"notes": ["No value is given. PBEsol loses its moments, so the response would be of another state than the ground state's. Either state may be the real one.", "The remaining notes are on the crystal's structure and ground state.", "DFT often gives a metal weak moments that the real one lacks, so this one's may not be real."]}, "run_times": {"this_property": ["PBEsol single point, 3 runs (5 atoms): from 3 s (54 k-points, spin-polarised) to 6 s (9×9×9 k-mesh, spin-polarised) on 4 vCPUs (AMD EPYC), summing to 13 s.", "PBEsol relaxation (5 atoms, 256 k-points, spin-polarised, 4 steps): 7 s on 4 vCPUs (AMD EPYC).", "Together these used 80 vCPU-seconds."]}}